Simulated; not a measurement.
{"material": "amorphous SiO₂/largely crystalline HfO₂ with an oxide layer of 75% Yb and 25% Be", "family": "dipole layers between amorphous silica and largely crystalline hafnia", "design": {"dopant": "Be", "codopant": "Yb", "share": 75}, "added_cations_1e14_per_cm2": {"Be": 1.81, "Yb": 5.44}, "method": "Learned potentials made this structure. NEP89 quenched the two films, and PET-MAD relaxed them, and then, with every mass set to 25 u, melted the middle of the stack at 5000 K, held it at 3200 K for 4.5 ps, cooled it to 1400 K in 9 ps and then to 100 K, and relaxed it. r²SCAN in VASP at 420 eV (PAW, Γ point, dipole correction) then relaxed it for up to 12 steps, towards 0.12 eV/Å. Atoms tagged 0 stayed where the potentials put them, and those tagged 2 moved as one body. A threshold shift is the vacuum step of a blank, which is the same stack with a layer of HfO₂, less this stack's. The learned potential is poor for open 4f shells, so it melted Lu in place of Yb, and only the DFT relaxation tells the two apart. There Yb is trivalent, with its 4f electrons held in the core, so their levels are left out of the gap. Our DFT code has no PAW file of Eu, Gd or Yb with 4f in the core, so VASP calculated these cells. The undoped ones are our DFT code's.", "check_against_measurements": "This method missed its check: for six elements, differences between mean shifts were 0.32 V off, where 0.25 was allowed and predicting no change gives 0.44. That supports a large change's direction, and not its size. The other quantities are unchecked. No measured shift was compared for Be. No measured shift was compared for Yb.", "limits": "There is no silicon channel, gate metal or fixed charge, and the layer was put at the interface by hand. The potentials have no explicit long-range electrostatics. PET-MAD's energies favour large dipoles more than r²SCAN's do, so it probably exaggerates differences between layers. The slab's free faces can set its gap. The melt's height is fixed by an assumed volume for each oxide, which the added thickness mostly repeats.", "note": "This is one small glass. Its step scatters from glass to glass by 0.6 to 1.2 V, depending on the layer, so only the mean of many is a prediction. A state's shares are of its weight inside VASP's PAW spheres, and another division would give other shares.", "zero_of_the_shifts": "The blank only adds HfO₂ to HfO₂, which should shift nothing, yet its vacuum step lies 0.26 ± 0.05 V from that of the stack with no layer, for an unknown cause. So the zero of these shifts is unsure by about that much, and those from the blank were mostly more negative than the measured ones.", "threshold_shift_of_all_cells_V": {"mean": -0.31, "standard_error": 0.082, "cells": 125, "mean_from_the_stack_with_no_layer": -0.051}, "r2SCAN": {"vacuum_step_hafnia_less_silica_eV": -1.987, "slab_gap_eV": 3.948, "highest_filled_state_shares": {"O": 0.97, "Si": 0.0, "Hf": 0.01, "Yb": 0.02, "Be": 0.0}, "lowest_empty_state_shares": {"O": 0.15, "Si": 0.0, "Hf": 0.85, "Yb": 0.0, "Be": 0.0}, "threshold_shift_V": 1.253, "largest_force_left_eV_per_angstrom": 0.204, "dopants": {"Be": {"effective_coordination_number": 2.78, "oxygen_bond_angstrom": 1.556, "share_of_its_oxygens_on_Si": 0.57, "share_of_its_oxygens_on_Hf": 0.57}, "Yb": {"effective_coordination_number": 5.5, "oxygen_bond_angstrom": 2.212, "share_of_its_oxygens_on_Si": 0.3, "share_of_its_oxygens_on_Hf": 0.81}}, "Si_O_Si_bridges": 42, "oxygens_on_one_Si": 13, "O_O_bonds": 0}, "structure_from_the_learned_potentials": {"cell_angstrom": [10.5, 10.5, 29.0], "elements": "O O Si O O O O O O O Si O O O Si Si O O Si Si O O Si Si O O Si O Si Si O Si Si Si Si Si O Si Si O Si O Si O O O O O Si O O O O O O Si O O O O O O O Si O O Si O O O O O O Hf Hf Hf O O O Hf O O O O O Hf O O O Hf Hf Hf O O O Hf O O O O O Hf O O O O O O O Hf O O O O Hf O Hf O O Hf Hf O O O Hf O O O O O Hf O Hf Hf Hf Hf O Hf O O O Hf O Hf O O Yb O O Yb O Yb O O Be O Be O Yb O Yb Yb O", "tags": "1010001011010010111101101000001110001111111110101111000010000010000101112211222121112211111212222121121221212212111112122111222222211112111222211111111111111111111", "positions_angstrom": [[8.174, 8.69, 10.146], [10.096, 2.97, 6.222], [3.821, 8.107, 14.032], [10.276, 7.886, 8.345], [8.275, 9.634, 7.702], [0.673, 5.413, 7.464], [7.947, 3.334, 10.472], [6.567, 9.819, 5.557], [1.068, 6.298, 9.92], [2.976, 6.74, 14.137], [7.968, 6.648, 6.571], [9.857, 2.369, 15.475], [10.433, 0.871, 7.767], [6.603, 4.826, 8.563], [9.228, 0.941, 15.077], [10.237, 1.318, 6.212], [6.051, 2.239, 12.818], [1.714, 2.901, 13.725], [8.286, 9.36, 11.659], [2.24, 5.456, 10.669], [8.426, 7.992, 5.715], [2.925, 2.524, 11.255], [6.85, 0.912, 13.237], [3.906, 7.888, 8.121], [3.389, 6.456, 11.118], [9.047, 0.356, 5.588], [1.273, 0.52, 8.598], [5.052, 3.951, 6.742], [8.095, 9.594, 6.089], [8.754, 8.41, 8.654], [5.699, 4.272, 11.091], [4.29, 7.784, 11.142], [3.034, 2.827, 9.676], [2.573, 0.771, 6.058], [4.541, 2.48, 7.192], [5.128, 10.182, 6.222], [3.814, 8.635, 12.468], [1.496, 2.817, 12.095], [0.13, 0.392, 11.067], [0.506, 4.812, 14.946], [6.998, 4.635, 10.15], [5.804, 7.37, 11.402], [5.727, 3.832, 12.666], [2.75, 4.412, 9.53], [6.968, 4.644, 13.421], [2.347, 10.496, 7.493], [3.063, 9.106, 15.08], [4.578, 6.407, 7.972], [9.474, 2.956, 10.125], [10.482, 3.389, 11.369], [7.813, 5.898, 10.688], [9.583, 1.324, 10.219], [7.896, 7.128, 8.14], [5.435, 1.147, 6.904], [3.135, 2.264, 6.396], [9.962, 4.317, 7.184], [9.806, 9.778, 11.894], [4.354, 2.448, 8.799], [2.32, 7.533, 7.882], [6.473, 6.124, 6.214], [8.878, 5.3, 6.461], [1.109, 0.936, 5.377], [4.106, 8.462, 9.651], [0.96, 6.769, 8.358], [9.624, 3.639, 8.631], [4.681, 8.892, 7.107], [5.628, 5.337, 7.365], [1.78, 1.993, 9.061], [3.78, 10.468, 5.298], [0.987, 1.21, 12.105], [4.388, 4.26, 13.406], [0.996, 10.116, 9.898], [5.784, 5.742, 21.691], [7.039, 2.24, 23.273], [8.648, 0.261, 18.174], [6.055, 9.199, 19.594], [8.507, 5.745, 21.878], [5.785, 2.241, 21.69], [5.747, 0.492, 23.647], [2.629, 4.828, 14.092], [5.745, 7.497, 23.647], [7.18, 7.616, 20.104], [7.661, 8.893, 18.085], [9.093, 6.011, 13.818], [0.492, 3.993, 23.639], [9.624, 7.493, 22.166], [0.626, 7.648, 16.047], [10.2, 7.577, 19.819], [7.046, 0.604, 19.367], [3.425, 0.354, 18.224], [7.203, 6.707, 13.781], [7.041, 9.239, 23.273], [9.826, 0.378, 20.017], [3.26, 2.244, 21.887], [5.788, 9.238, 21.689], [9.622, 3.993, 22.165], [0.493, 0.492, 23.64], [4.949, 9.357, 17.754], [8.509, 9.242, 21.879], [4.604, 3.923, 20.053], [7.024, 3.61, 18.954], [4.371, 7.496, 22.177], [7.884, 7.506, 15.479], [8.189, 7.491, 23.696], [2.934, 3.993, 23.699], [4.581, 7.669, 19.97], [5.746, 3.995, 23.648], [4.944, 5.773, 17.825], [8.187, 3.993, 23.691], [1.784, 9.242, 23.272], [8.039, 6.023, 18.449], [0.492, 7.493, 23.64], [2.987, 4.109, 15.959], [1.881, 0.646, 19.576], [5.734, 2.224, 19.592], [2.221, 0.795, 16.66], [0.452, 2.206, 19.521], [0.535, 5.737, 21.683], [4.486, 2.083, 18.012], [1.785, 5.741, 23.271], [7.041, 5.743, 23.272], [2.35, 5.911, 18.886], [8.368, 4.543, 15.972], [8.167, 0.365, 16.207], [9.622, 0.494, 22.167], [3.257, 9.245, 21.887], [2.933, 0.494, 23.702], [3.258, 5.744, 21.885], [0.532, 2.241, 21.685], [8.188, 0.492, 23.694], [4.373, 0.494, 22.178], [4.584, 0.38, 20.039], [8.644, 4.179, 17.861], [1.306, 9.477, 16.028], [0.749, 9.403, 19.508], [4.374, 3.995, 22.176], [2.245, 9.004, 18.149], [9.806, 6.257, 15.719], [9.414, 2.194, 18.166], [0.534, 9.238, 21.685], [8.505, 2.242, 21.878], [1.786, 2.242, 23.271], [2.932, 7.493, 23.7], [0.508, 5.762, 19.431], [7.227, 0.033, 11.9], [1.864, 4.671, 12.056], [3.693, 7.4, 18.107], [8.356, 1.467, 13.766], [5.392, 7.782, 14.53], [3.539, 4.15, 18.018], [10.34, 5.346, 17.609], [1.414, 2.684, 15.926], [1.615, 3.112, 18.259], [10.434, 10.389, 14.906], [8.08, 7.513, 18.865], [6.241, 10.489, 14.372], [7.254, 7.237, 10.999], [9.996, 4.035, 19.993], [6.165, 5.675, 19.549], [7.931, 8.009, 12.452], [9.104, 3.88, 13.998], [6.536, 9.144, 15.947], [10.368, 9.796, 17.756]]}, "structure_after_r2SCAN": {"cell_angstrom": [10.5, 10.5, 29.0], "elements": "O O Si O O O O O O O Si O O O Si Si O O Si Si O O Si Si O O Si O Si Si O Si Si Si Si Si O Si Si O Si O Si O O O O O Si O O O O O O Si O O O O O O O Si O O Si O O O O O O Hf Hf Hf O O O Hf O O O O O Hf O O O Hf Hf Hf O O O Hf O O O O O Hf O O O O O O O Hf O O O O Hf O Hf O O Hf Hf O O O Hf O O O O O Hf O Hf Hf Hf Hf O Hf O O O Hf O Hf O O Yb O O Yb O Yb O O Be O Be O Yb O Yb Yb O", "tags": "1010001011010010111101101000001110001111111110101111000010000010000101112211222121112211111212222121121221212212111112122111222222211112111222211111111111111111111", "positions_angstrom": [[8.138, 8.688, 10.129], [10.096, 2.97, 6.222], [3.859, 8.323, 13.976], [10.276, 7.886, 8.345], [8.275, 9.634, 7.702], [0.673, 5.413, 7.464], [7.942, 3.434, 10.522], [6.567, 9.819, 5.557], [1.044, 6.304, 9.91], [2.997, 6.972, 14.096], [7.968, 6.648, 6.571], [9.82, 2.726, 14.986], [10.433, 0.871, 7.767], [6.603, 4.826, 8.563], [9.216, 1.267, 14.704], [10.237, 1.318, 6.212], [5.912, 2.402, 12.68], [1.803, 3.025, 13.696], [8.176, 9.512, 11.57], [2.263, 5.503, 10.6], [8.426, 7.992, 5.715], [2.949, 2.573, 11.243], [6.79, 1.097, 12.962], [3.906, 7.888, 8.121], [3.334, 6.552, 11.123], [9.047, 0.356, 5.588], [1.273, 0.52, 8.598], [5.052, 3.951, 6.742], [8.095, 9.594, 6.089], [8.754, 8.41, 8.654], [5.655, 4.418, 10.998], [4.289, 7.851, 11.108], [3.039, 2.846, 9.659], [2.573, 0.771, 6.058], [4.541, 2.48, 7.192], [5.128, 10.182, 6.222], [3.879, 8.781, 12.396], [1.537, 2.874, 12.098], [0.102, 0.456, 11.059], [0.528, 5.131, 14.568], [7.001, 4.733, 10.136], [5.782, 7.353, 11.319], [5.693, 4.008, 12.576], [2.78, 4.442, 9.485], [6.982, 4.789, 13.271], [2.347, 10.496, 7.493], [3.13, 9.353, 15.016], [4.578, 6.407, 7.972], [9.448, 3.018, 10.137], [10.408, 3.465, 11.435], [7.847, 5.992, 10.656], [9.578, 1.402, 10.202], [7.896, 7.128, 8.14], [5.435, 1.147, 6.904], [3.135, 2.264, 6.396], [9.962, 4.317, 7.184], [9.702, 9.884, 11.86], [4.354, 2.448, 8.799], [2.32, 7.533, 7.882], [6.473, 6.124, 6.214], [8.878, 5.3, 6.461], [1.109, 0.936, 5.377], [4.095, 8.512, 9.622], [0.96, 6.769, 8.358], [9.624, 3.639, 8.631], [4.681, 8.892, 7.107], [5.628, 5.337, 7.365], [1.781, 1.999, 9.069], [3.78, 10.468, 5.298], [0.98, 1.292, 12.071], [4.392, 4.517, 13.32], [0.963, 10.141, 9.912], [5.858, 6.19, 21.313], [7.112, 2.688, 22.894], [8.71, 0.714, 17.828], [6.119, 9.631, 19.241], [8.581, 6.192, 21.5], [5.858, 2.688, 21.312], [5.82, 0.939, 23.269], [2.604, 5.082, 13.909], [5.819, 7.944, 23.269], [7.248, 8.048, 19.76], [7.752, 9.335, 17.78], [9.075, 6.318, 13.509], [0.566, 4.44, 23.261], [9.697, 7.94, 21.788], [0.598, 8.031, 15.764], [10.27, 8.001, 19.45], [7.101, 1.061, 18.99], [3.464, 0.79, 17.879], [7.162, 6.853, 13.717], [7.115, 9.686, 22.894], [9.871, 0.827, 19.662], [3.333, 2.691, 21.509], [5.861, 9.685, 21.311], [9.695, 4.44, 21.786], [0.566, 0.939, 23.262], [5.021, 9.803, 17.422], [8.582, 9.689, 21.501], [4.69, 4.372, 19.703], [7.084, 4.02, 18.597], [4.445, 7.943, 21.799], [7.955, 7.748, 15.307], [8.262, 7.938, 23.318], [3.007, 4.44, 23.321], [4.654, 8.118, 19.582], [5.819, 4.442, 23.27], [5.021, 6.22, 17.477], [8.26, 4.44, 23.313], [1.857, 9.689, 22.894], [8.187, 6.442, 18.151], [0.565, 7.94, 23.262], [2.909, 4.432, 15.764], [1.929, 1.072, 19.236], [5.785, 2.654, 19.222], [2.166, 1.201, 16.402], [0.52, 2.636, 19.208], [0.608, 6.184, 21.305], [4.514, 2.516, 17.681], [1.859, 6.188, 22.893], [7.114, 6.19, 22.894], [2.397, 6.396, 18.507], [8.416, 4.939, 15.664], [8.182, 0.772, 15.898], [9.696, 0.941, 21.788], [3.33, 9.692, 21.509], [3.006, 0.941, 23.324], [3.331, 6.192, 21.507], [0.605, 2.688, 21.307], [8.262, 0.939, 23.316], [4.446, 0.941, 21.8], [4.644, 0.823, 19.686], [8.697, 4.585, 17.523], [1.286, 9.846, 15.78], [0.808, 9.836, 19.166], [4.447, 4.442, 21.797], [2.296, 9.427, 17.857], [9.846, 6.581, 15.379], [9.605, 2.619, 17.717], [0.607, 9.685, 21.307], [8.578, 2.689, 21.5], [1.859, 2.69, 22.893], [3.005, 7.94, 23.322], [0.563, 6.182, 19.041], [7.118, 0.219, 11.606], [1.849, 4.705, 11.954], [3.764, 7.856, 17.672], [8.32, 1.638, 13.379], [5.409, 7.978, 14.5], [3.608, 4.604, 17.717], [10.446, 5.652, 17.233], [1.266, 3.101, 15.811], [1.728, 3.595, 18.083], [10.411, 10.691, 14.632], [8.18, 7.943, 18.545], [6.246, 10.653, 14.112], [7.244, 7.328, 10.934], [10.036, 4.459, 19.649], [6.253, 6.117, 19.182], [7.726, 8.264, 12.453], [9.183, 4.21, 13.506], [6.641, 9.426, 15.718], [10.407, 10.208, 17.435]]}, "run_times": ["melt and quench of 2 cells with the learned potential PET-MAD, 64 runs (163 atoms): 3,358 to 9,322 s each on 4 vCPUs (AMD EPYC).", "r²SCAN relaxation in VASP, 128 runs (163 atoms): 1,114 to 22,033 s each on 16 vCPUs (AMD EPYC, Intel Xeon).", "HSE06 single point in VASP, 4 runs (163 atoms): 1,211 to 2,397 s each on 16 vCPUs (AMD EPYC, Intel Xeon)."]}